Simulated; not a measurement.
{"formula": "TiMnPt2", "space_group": "P4/mmm", "property": "relaxed structure and formation energy", "method": {"name": "r²SCAN", "program": "our DFT code", "known_error": "On magnetic metals in our tests, it missed measured formation enthalpies by 0.08 eV per atom and volumes by 2% on average."}, "notes": ["A learned potential took the relaxation's first steps, and DFT finished it. No distortion of lower symmetry was looked for, except any that an order of spins or orbitals brings, so the crystal may be unstable against one.", "The values with spin–orbit coupling rest on a further run, with no atom moved and the spins started along c. All the others leave it out. In our tests on six compounds, our DFT code and VASP differed by 0.01 eV per atom on average in the coupling's effect on the formation energy.", "The hull is built from a list of measured and predicted phases of these elements, in the same method. Most of those were relaxed by a learned potential and then loosely by DFT, which in a few left the potential's cell as it was.", "In our tests the cohesive energies of 22 transition metals missed by 0.4 eV per atom on average, and a compound carries its elements' errors in proportion.", "The states at the Fermi level are averaged over about 0.1 eV.", "The formation energy is relative to ω-Ti (lower in r²SCAN than its usual form), antiferromagnetic δ-Mn (lower in r²SCAN than its usual form) and fcc Pt.", "Our list of phases has no other structure of this formula, so none was compared.", "r²SCAN can give a metal moments that are too large, or that the real one lacks, and can choose the wrong order."], "values": {"formation_energy_eV_per_atom": -0.864, "energy_above_hull_meV_per_atom": 18, "cohesive_energy_eV_per_atom": 5.68, "band_gap_eV": 0.0, "states_at_fermi_level_per_eV_per_atom": 0.74, "unenhanced_sommerfeld_coefficient_mJ_per_K2_per_mol_of_atoms": 1.75, "density_g_per_cm3": 13.82, "volume_Å3_per_atom": 14.81, "magnetic_order": "ferrimagnetic", "kind_of_order_is_decided_in_this_method": true, "net_moment_μB_per_formula_unit": 2.91, "formation_energy_with_spin_orbit_eV_per_atom": -0.851, "band_gap_with_spin_orbit_eV": 0.0, "states_at_fermi_level_with_spin_orbit_per_eV_per_atom": 0.76, "dimensions_of_bonding": 3, "is_polar": false, "nearest_neighbours_Å": {"Mn–Pt": 2.74, "Ti–Pt": 2.74}, "neighbours": {"Ti": "8 Pt at 2.74 Å and 4 Mn at 2.79 Å [cuboctahedron]", "Mn": "8 Pt at 2.74 Å and 4 Ti at 2.79 Å [cuboctahedron]", "Pt": "4 Ti at 2.74 Å, 4 Mn at 2.74 Å and 4 Pt at 2.79 Å [cuboctahedron]"}, "shortest_distances_of_other_pairs_Å": {"Ti–Ti": 3.8, "Mn–Mn": 3.8}, "lowest_mixture_of_other_formulas": [{"formula": "MnPt", "space_group": "P4/mmm", "share_of_atoms": 0.5, "formation_energy_eV_per_atom": -0.76, "structure_is_from": "the Materials Project"}, {"formula": "TiPt", "space_group": "P2_1/m", "share_of_atoms": 0.5, "formation_energy_eV_per_atom": -1.005, "structure_is_by_analogy": true}], "energy_above_that_mixture_meV_per_atom": 18}, "structure": {"cell": {"a": 3.949, "c": 3.798}, "sites": [["Ti", "1a", 0, 0, 0], ["Mn", "1c", 0.5, 0.5, 0], ["Pt", "2e", 0, 0.5, 0.5]], "relaxed_in": "r²SCAN", "before_relaxation": {"source": "a calculated one from the Open Quantum Materials Database", "space_group": "P4/mmm", "cell": {"a": 3.927, "c": 3.834}, "sites": [["Ti", "1a", 0, 0, 0], ["Mn", "1c", 0.5, 0.5, 0], ["Pt", "2e", 0, 0.5, 0.5]]}}, "notes_on_the_results": {"notes": ["The relaxed crystal is itself among the listed phases, one from OQMD."]}, "run_times": {"relaxation_and_ground_state": ["The learned potential PET-OMat, first guess at the structure, which DFT may not use (4 atoms): 11 s on 4 vCPUs (AMD EPYC).", "Our DFT code, r²SCAN single point, 13 runs (spin-polarised): from 4 s (4 atoms, 150 k-points) to 1.8 min (8 atoms, 784 k-points) on 4 vCPUs, summing to 4.6 min.", "Our DFT code, r²SCAN relaxation (4 atoms, 640 k-points, spin-polarised, 8 steps): 43 s on 4 vCPUs (AMD EPYC).", "Our DFT code, r²SCAN relaxation, 3 runs (spin-polarised): from 45 s (8 atoms, 300 k-points, 6 steps) to 51 s (8 atoms, 300 k-points, 5 steps) on 16 vCPUs, summing to 2.4 min.", "Our DFT code, r²SCAN single point with band energies (4 atoms, 3,528 k-points, bands at 333 k-points, spin-polarised): 29 s on 16 vCPUs (Intel Xeon).", "Our DFT code, r²SCAN single point with density of states (4 atoms, 2,304 k-points, spin-polarised): 29 s on 4 vCPUs (AMD EPYC).", "Our DFT code, r²SCAN+SOC single point with density of states (4 atoms, 2,304 k-points): 1.9 min on 16 vCPUs (Intel Xeon).", "Together these used 1.7 vCPU-hours."]}}